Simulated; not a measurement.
{"formula": "Y3AuC", "space_group": "Pnma", "property": "electric field gradients and quadrupole couplings", "method": {"name": "r²SCAN", "program": "dft", "known_error": "These runs use the DFT code's usual PAW data, as the ground state did."}, "notes": ["The gradients are for atoms at rest. Vzz is the tensor's principal value of largest size. A coupling is the size of eQVzz/h, for the isotope's tabulated quadrupole moment Q (Stone, IAEA, INDC(NDS)-0833, 2021). A site's number counts its element's sites in the structure's order.", "Spin–orbit coupling is left out, which can move the gradients at and beside Au. In our tests it moved some heavy elements' by next to nothing, and Bi's in Bi₂Se₃ by over half.", "The gradients are those of the magnetic state, whose order, uneven filling of the orbitals or slight distortion can give a site a gradient or an asymmetry that the structure's symmetry forbids. Where it makes a site's atoms differ, the largest is given. An NQR line leaves out the hyperfine field of that order, which would split it.", "The remaining notes are on the crystal's structure and ground state.", "r²SCAN can give a metal moments that are too large, or that the real one lacks, and can choose the wrong order."], "caution": "Some of these results are doubtful; see the notes after them.", "structure": {"cell": {"a": 8.877, "b": 3.678, "c": 13.958}, "sites": [["Y", "4c", 0.0012, 0.25, 0.1019], ["Y", "4c", 0.1813, 0.25, 0.5317], ["Y", "4c", 0.3076, 0.25, 0.8079], ["Au", "4c", 0.4114, 0.25, 0.1887], ["C", "4c", 0.1676, 0.25, 0.9552]], "relaxed_in": "r²SCAN", "starting_structure": "a calculated one from the Alexandria database"}, "values": {"sites": {"Y1": {"Vzz_1e21_V_per_m2": 1.54, "asymmetry": 0.96}, "Y2": {"Vzz_1e21_V_per_m2": 9.82, "asymmetry": 0.07}, "Y3": {"Vzz_1e21_V_per_m2": -7.51, "asymmetry": 0.3}, "Au": {"Vzz_1e21_V_per_m2": -33.4, "asymmetry": 0.14, "Vzz_axis": "at 87° to its shortest bond (to Y)", "isotope": "197Au", "quadrupole_coupling_size_MHz": 442, "highest_NQR_line_MHz": 222}, "C": {"Vzz_1e21_V_per_m2": 0.4, "asymmetry": 0.82}}}, "ground_state": {"method": "r²SCAN", "program": "dft", "energy_above_hull_meV_per_atom": 21, "magnetic_order": "ferromagnetic", "kind_of_order_is_decided_in_this_method": false}, "notes_on_the_results": {"notes": ["Among the atoms of Au, Vzz lies along 2 different directions.", "By Löwdin's projections in the DFT code, Au's d orbitals hold 9.59 electrons, and dxy + dx²−y² − (dxz + dyz)/2 − dz² is +0.02, with z along the axis of Vzz. These counts move charge from anions to cations, so they compare only between sites with like neighbours, and to about 0.03 electron. A positive imbalance makes Vzz more positive, but uneven p orbitals, which aren't counted, often outweigh it.", "The gradient at Au is less sure than the known error says. Those of linear gold(I) were 11 to 38% too small, and those of square-planar gold(III) up to 1.9 mm/s off, most of all where the measured one is near zero.", "At Y1, Y2, Y3 and C, a coarser mesh of k-points may change the gradient by up to a quarter, or by 0.04 × 10²¹ V/m² where it is small.", "Where the asymmetry is near 1, Vzz's sign and axis say little.", "The remaining notes are on the crystal's structure and ground state.", "The crystal lies 21 meV per atom above another structure of this formula, one built by analogy with a form of Sc₃AuC, in space group Pnma too but with its atoms arranged differently."]}, "run_times": {"this_property": ["r²SCAN single point with electric field gradients (20 atoms, 432 k-points, spin-polarised): 76 s on 16 vCPUs (Intel Xeon).", "r²SCAN single point with electric field gradients on a coarser k-mesh as a check (20 atoms, 198 k-points, spin-polarised): 70 s on 16 vCPUs (Intel Xeon).", "r²SCAN single point (20 atoms, 198 k-points, spin-polarised): 3.2 min on 16 vCPUs (Intel Xeon).", "Together these used 90 vCPU-minutes."]}}